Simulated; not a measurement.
{"formula": "Ni2MnGa", "space_group": "Fm-3m", "property": "relaxed structure and ground state", "method": {"name": "r²SCANh", "program": "dft", "in_general": "The crystal is relaxed with density functional theory in a plane-wave PAW code, using r²SCANh, a hybrid of r²SCAN with a tenth of exact exchange, with spin. DFT starts from a learned potential's guess (PET-MAD or PET-OMat) where that lies near the starting structure, and from the starting structure too where the guess goes far. A few collinear magnetic orders are tried wherever a moment survives, and the relaxation keeps the starting symmetry unless such an order lowers it. All this is at 0 K, for perfectly ordered crystals, without zero-point energy, spin–orbit coupling, a Hubbard U or long-range dispersion forces. Here r²SCAN relaxes each crystal first and searches its magnetic orders. r²SCANh then relaxes it again on a coarser k-mesh, and its energy is corrected to the usual mesh by the change that r²SCAN shows between the two. That leaves an error of about 2 meV per atom in an insulator, and up to 20 in a metal. Where both functionals give a crystal no moments and a gap of over 0.15 eV, and r²SCAN shows that the coarser mesh displaces its structure, that is corrected in the same way.", "caveats": ["Elemental Ni's magnetic order and energy are in doubt, since its d orbitals have several states. In our tests in HSE06, a ferromagnet of lower symmetry lay 0.05 eV per atom below the cubic one that was compared.", "In a magnetic alloy or element, r²SCANh has several states of the d orbitals, and one of lower symmetry may lie below this one. In our tests in HSE06 one did in four of eight such metals, by 0.04 to 0.21 eV per atom. Opposed spins can themselves lower the symmetry and reach such a state, so the difference between the two orders may be off by as much."]}, "notes": ["In a magnetic alloy or element, r²SCANh has several states of the d orbitals, and one of lower symmetry may lie below this one. In our tests in HSE06 one did in four of eight such metals, by 0.04 to 0.21 eV per atom. Opposed spins can themselves lower the symmetry and reach such a state, so the difference between the two orders may be off by as much.", "r²SCANh began from r²SCAN's result, and ran on a coarser k-mesh. Its energy is corrected to the usual mesh by the change that r²SCAN shows between the two, which in a metal leaves it uncertain by 5 to 20 meV per atom.", "Elemental Ni's magnetic order and energy are in doubt, since its d orbitals have several states. In our tests in HSE06, a ferromagnet of lower symmetry lay 0.05 eV per atom below the cubic one that was compared."], "structure": {"cell": {"a": 5.82}, "sites": [["Ni", "8c", 0.25, 0.25, 0.25], ["Mn", "4a", 0, 0, 0], ["Ga", "4b", 0.5, 0.5, 0.5]], "relaxed_in": "r²SCANh", "starting_structure": "a calculated one from the Materials Project", "before_relaxation": {"space_group": "Fm-3m", "cell": {"a": 5.768}, "sites": [["Ni", "8c", 0.25, 0.25, 0.25], ["Mn", "4a", 0, 0, 0], ["Ga", "4b", 0.5, 0.5, 0.5]]}}, "values": {"volume_Å3_per_atom": 12.32, "density_g_per_cm3": 8.16, "formation_energy_eV_per_atom": -0.427, "band_gap_eV": 0.0, "magnetic_order": "ferromagnetic", "net_spin_moment_μB_per_formula_unit": 5.92, "largest_atomic_spin_moment_μB": 3.96}, "notes_on_the_results": {"notes": ["Relaxed Ni₂MnGa: space group Fm-3m, 4 atoms in the primitive cell, 12.32 Å³ per atom, 8.16 g/cm³", "Neighbours: Ni has 4 Mn at 2.52 Å, 4 Ga at 2.52 Å and 6 Ni at 2.91 Å. Mn has 8 Ni at 2.52 Å and 6 Ga at 2.91 Å. Ga has 8 Ni at 2.52 Å and 6 Mn at 2.91 Å.", "Formation energy: −0.427 eV per atom, from ferromagnetic fcc Ni (space group Fm-3m), antiferromagnetic δ-Mn (space group Im-3m, not its usual form) and α-Ga (space group Cmce).", "Magnetism: ferromagnetic, with a net moment of 5.92 μB per formula unit (μ₀M = 1.399 T). The moments within atomic spheres, whose radii are about 0.4 of each atom's shortest bond and so grow with it, are Ni 0.97, Mn 3.96 μB. r²SCAN searched the magnetic orders from six collinear starts, and its best with opposed spins was then relaxed in r²SCANh too. In r²SCANh that lies 80 meV per Ni or Mn atom above parallel spins, give or take 27 on these k-meshes. In r²SCAN itself, the best order with opposed spins lies 40 meV per Ni or Mn atom above parallel spins.", "r²SCAN had relaxed the crystal to 12.00 Å³ per atom.", "Band gap (r²SCANh): none, so it is a metal."]}, "run_times": {"this_calculation": ["r²SCAN single point, 13 runs (spin-polarised): from 6 s (4 atoms, 9×9×9 k-mesh, light settings) to 65 s (8 atoms, 864 k-points) on 4 vCPUs, summing to 5.3 min.", "r²SCAN single point, 2 runs (16 atoms, spin-polarised): 20 s (256 k-points, light settings) and 56 s (432 k-points) on 16 vCPUs.", "r²SCAN relaxation (4 atoms, 9×9×9 k-mesh, spin-polarised, 4 steps): 34 s on 4 vCPUs (Intel Xeon).", "r²SCAN relaxation, 3 runs (spin-polarised): from 14 s (4 atoms, 16×16×16 k-mesh, 4 steps) to 91 s (16 atoms, 256 k-points, 5 steps) on 16 vCPUs, summing to 2.5 min.", "r²SCANh single point, 4 runs (spin-polarised): from 44 s (4 atoms, 8×8×8 k-mesh) to 6.8 min (8 atoms, 256 k-points) on 16 vCPUs, summing to 12 min.", "r²SCANh relaxation, 2 runs (spin-polarised): 5.4 min (4 atoms, 8×8×8 k-mesh, 6 steps) and 26 min (8 atoms, 256 k-points, 5 steps) on 16 vCPUs (AMD EPYC).", "Together these used 13 vCPU-hours."]}}